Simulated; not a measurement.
{"formula": "Li4VBr6F", "space_group": "Cm", "property": "magnetic ordering temperature, exchange couplings and magnons", "method": {"name": "r²SCAN+U+rVV10 (U = 1 eV on V) fit to collinear orders' energies, with a classical Monte Carlo", "program": "The DFT code and UppASD 6.0.2", "known_error": "On oxides and fluorides with a U it was mostly too low, and came within a quarter of the measured ordering temperature for 7 of 9 in our first test but only 1 of 11 in a second, where it gave 0.1 to 2 times the measured one, and it was far too high for a ferromagnetic iodide."}, "notes": ["These values belong to the calculated collinear order, which may well not be the real one, and another order would have others.", "The couplings are from the energies of collinear orders, with the relaxed crystal held. 15 runs were made, in cells of up to 48 atoms. The k-meshes have 12 to 18 points.", "The model leaves out anisotropy, which can hold a collinear order against a small gain.", "The Curie–Weiss temperature is much rougher than an ordering temperature, and can have the wrong sign where couplings compete.", "A coupling's neighbours are the number of such pairs that an atom of its first site has, on average.", "With the same couplings, quantum spins S would have mean-field and Curie–Weiss temperatures (S + 1)/S times as large as these classical ones.", "With a U the couplings and magnons may still be too strong. Classical spins order too low, which can hide that in the temperature.", "The remaining notes are on the crystal's structure and ground state.", "In our tests on five chlorides and bromides, the gap in r²SCAN with a U was up to 1.5 eV too narrow. We have tested no fluoride, whose gap may be several eV too narrow.", "r²SCAN+U+rVV10 can choose the wrong magnetic order, or give one to a crystal that really has none.", "With a U, an order of the d orbitals can distort a crystal far more than it really does."], "caution": "Some of these results are doubtful; see the notes after them.", "values": {"neel_temperature_K": null, "mean_field_temperature_K": null, "curie_weiss_temperature_K": -1.0, "model_keeps_the_order": false, "magnon_bandwidth_meV": null, "mean_spins_with_what_they_induce_μB": {"V": 2.0}, "chief_couplings": [{"pair": "V–V", "distance_Å": 7.24, "neighbours": 2, "spins": "parallel", "J_meV": 0.07}, {"pair": "V–V", "distance_Å": 7.24, "neighbours": 2, "spins": "opposed", "J_meV": 0.06}, {"pair": "V–V", "distance_Å": 7.34, "neighbours": 2, "spins": "opposed", "J_meV": -0.06}, {"pair": "V–V", "distance_Å": 7.38, "neighbours": 4, "spins": "half opposed", "J_meV": 0.0}, {"pair": "V–V", "distance_Å": 7.45, "neighbours": 2, "spins": "opposed", "J_meV": -0.19}]}, "structure": {"cell": {"a": 12.415, "b": 7.452, "c": 7.339, "beta": 124.62}, "sites": [["Li", "2a", 0, 0, 0], ["Li", "2a", 0.1868, 0, 0.8992], ["Li", "4b", 0.281, 0.1937, 0.3319], ["V", "2a", 0.4509, 0, 0.918], ["Br", "2a", 0.2126, 0, 0.5817], ["Br", "2a", 0.6823, 0, 0.2596], ["Br", "4b", 0.3923, 0.2443, 0.0941], ["Br", "4b", 0.4971, 0.2425, 0.7229], ["F", "2a", 0.1861, 0, 0.1489]], "relaxed_in": "r²SCAN+U+rVV10 (U = 1 eV on V)", "starting_structure": "a calculated one, made by putting other elements into a structure from the Materials Project or the Crystallography Open Database and relaxing it with the learned potential PET-OMat"}, "ground_state": {"method": "r²SCAN+U+rVV10", "program": "dft", "energy_above_hull_meV_per_atom": 61, "magnetic_order": "antiferromagnetic", "kind_of_order_is_decided_in_this_method": false}, "notes_on_the_results": {"notes": ["They are fitted to E = −Σ J e·e over pairs of unit vectors, so a positive J favours parallel spins. There are 6 couplings, out to 7.5 Å, which take in those of longer bonds. The fit misses the energies by 0.00 meV per spin, where those energies span 0.63 meV per spin.", "All of one atom's couplings add up to: V +0.51 meV. In such a sum each counts as positive where it favours this order. In the model, parallel spins lie 0.39 meV per spin above this order, with the structure held.", "Cooled in UppASD, the model ends in a spiral or canted state, 0.01 meV per spin below this order. That gain is 3.8% of the cooled state's energy. In that state the V–V pairs at 7.24 Å that are opposed in this order have a mean cosine of +0.13, and the V–V pairs at 7.24 Å that are parallel in this order have a mean cosine of +0.22.", "In a classical Monte Carlo (UppASD) the cooled state orders at 1.00 K, against 2.0 K in mean field. Since that state isn't the collinear order that was calculated, neither of its temperatures is given as a value.", "The remaining notes are on the crystal's structure and ground state.", "The crystal's relaxation began in space group F-43m with 12 atoms in the primitive cell, and didn't keep that symmetry.", "The magnetic order is undecided, since the lowest states are too close to rank with confidence. The spins lie 7.2 Å or more apart and hardly couple, so they would be paramagnetic at all but the lowest temperatures.", "The gap depends on the order: in r²SCAN+U+rVV10 and on the same k-points, another state, with a net moment of 2.0 μB per formula unit, has a gap that is 0.15 eV narrower."]}, "run_times": {"this_property": ["r²SCAN+U+rVV10 single point, 15 runs (spin-polarised): from 7 s (24 atoms, 18 k-points) to 73 s (48 atoms, 12 k-points) on 16 vCPUs, summing to 9.0 min.", "UppASD, classical Heisenberg Monte Carlo temperature scan with the model's ground state (2 spins and 12 couplings per cell, supercells of some thousands of spins): 47 s on 16 vCPUs (AMD EPYC).", "Together these used 2.6 vCPU-hours."]}}